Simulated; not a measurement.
{"formula": "CsNp2F8", "space_group": "C2/m", "property": "plasma frequency and Fermi velocity", "method": {"name": "r²SCAN+U (U = 1 eV on Np)", "program": "The DFT code and BoltzTraP2 26.3.1", "known_error": "In our tests on 28 metals, its plasma frequencies missed the measured ones by 13% in the median and were mostly too high, most of all in the magnets Fe and FeSn, at 1.7 and 2.6 times the measured."}, "notes": ["BoltzTraP2 interpolated the bands from 1684 irreducible k-points. The sums over the Fermi surface are at 300 K, without spin–orbit coupling, averaged over magnetic domains. The plasma frequency is Drude's, unscreened. All electrons are taken to have one mean free path λ, which isn't calculated. Correlations that make electrons heavier are left out.", "In reality an actinide's 5f bands are much changed by spin–orbit coupling and by correlation, which are left out, so these figures are only a rough guide wherever those bands reach the Fermi level.", "These figures depend on the U, and this method can leave a real Mott insulator metallic.", "These are the figures of the magnetic order that is given, and can change much with that order.", "The remaining notes are on the crystal's structure and ground state.", "The ground state's moments on neptunium are the spins alone, without the orbital moments that spin–orbit coupling brings. The real moments on neptunium, and their order, may be quite different, or they may vanish.", "r²SCAN+U can choose the wrong magnetic order, or give one to a crystal that really has none."], "caution": "Some of these results are doubtful; see the notes after them.", "values": {"plasma_frequency_eV": 0.33, "rms_fermi_velocity_1e5_m_per_s": 0.28, "resistivity_times_mean_free_path_1e-16_ohm_m2": 134, "lowest_plasma_frequency_eV": 0.29, "highest_plasma_frequency_eV": 0.36, "resistivity_times_mean_free_path_along_best_axis_1e-16_ohm_m2": 109, "resistivity_times_mean_free_path_along_worst_axis_1e-16_ohm_m2": 172, "spin_polarisation_of_current_percent": 100}, "structure": {"cell": {"a": 7.266, "b": 11.243, "c": 4.523, "beta": 98.07}, "sites": [["Cs", "2a", 0, 0, 0], ["Np", "4h", 0, 0.3242, 0.5], ["F", "4g", 0, 0.2751, 0], ["F", "4i", 0.4064, 0, 0.2458], ["F", "8j", 0.1894, 0.1508, 0.5647]], "relaxed_in": "r²SCAN+U (U = 1 eV on Np)", "starting_structure": "a calculated one from the Alexandria database"}, "ground_state": {"method": "r²SCAN+U", "program": "dft", "energy_above_hull_meV_per_atom": 12, "magnetic_order": "ferromagnetic", "kind_of_order_is_decided_in_this_method": false}, "notes_on_the_results": {"notes": ["The plasma frequency is 0.36 eV along b, 0.33 at 15° from [10−1] and 0.29 at 12° from [101], with a root mean square of 0.33.", "The resistivity times λ is 109 × 10⁻¹⁶ Ω m² along b, 136 at 24° from c and 172 at 2° from [101], with a harmonic mean of 134.", "The mean plasma frequency is 0.33 eV for the majority spin and 0.00 eV for the minority spin, which add in squares. In these sums the two spins have 0.87 and 0.00 states per eV and atom. With one relaxation time, the current's spin polarisation is 100%, in favour of the majority spin.", "A plasma frequency under 0.2 eV may be mostly the k-mesh's noise.", "The remaining notes are on the crystal's structure and ground state.", "The magnetic order is undecided, since the lowest states are too close to rank with confidence.", "An order of the f orbitals strains the crystal by up to 0.2% and shifts atoms by up to 0.02 Å, which is averaged out in the structure that is given.", "The ground state's Fermi level lies about 0.1 eV above a gap of about 0.9 eV, with 1 electron between them for every 11 atoms, and about 0.1 eV below a gap of about 1.5 eV, with 1 hole between them for every 11 atoms.", "The crystal comes out as a metal with its U, which suits insulators: a U favours moments, and an order of charges or orbitals that would open a gap can be missed."]}, "run_times": {"this_property": ["r²SCAN+U single point with band energies, 5 runs (11 atoms, 528 k-points, spin-polarised): from 2.9 min (bands at 1,684 k-points) to 6.7 min (bands at 320 k-points) on 16 vCPUs, summing to 23 min.", "BoltzTraP2, band interpolation and Boltzmann transport, 3 runs (11 atoms, 2 bands): from 3 s (212 irreducible k-points) to 8 s (1,684 irreducible k-points) on 4 vCPUs (AMD EPYC), summing to 14 s.", "Together these used 6.2 vCPU-hours."]}}